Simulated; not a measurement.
{"formula": "CsMgFe2Cl8", "space_group": "P-1", "property": "electric field gradients and quadrupole couplings", "method": {"name": "r²SCAN+U+rVV10 (U = 2.5 eV on Fe)", "program": "dft", "known_error": "In our tests on 74 crystals, none a known magnet or with a U, 83 quadrupole couplings lay typically 10% from the measured ones, but small ones can be far off, and in four salts with nearly degenerate d orbitals Fe's Mössbauer splittings were mostly 1.6 to 3 times too large."}, "notes": ["The gradients are for atoms at rest. Vzz is the tensor's principal value of largest size. A coupling is the size of eQVzz/h, for the isotope's tabulated quadrupole moment Q (Stone, IAEA, INDC(NDS)-0833, 2021). A site's number counts its element's sites in the structure's order.", "The gradients are those of the magnetic state, whose order, uneven filling of the orbitals or slight distortion can give a site a gradient or an asymmetry that the structure's symmetry forbids. Where it makes a site's atoms differ, the largest is given. An NQR line leaves out the hyperfine field of that order, which would split it.", "The remaining notes are on the crystal's structure and ground state.", "In our tests on five chlorides and bromides, the gap in r²SCAN with a U was up to 1.5 eV too narrow.", "r²SCAN+U+rVV10 can choose the wrong magnetic order, or give one to a crystal that really has none.", "With a U, an order of the d orbitals can distort a crystal far more than it really does."], "caution": "Some of these results are doubtful; see the notes after them.", "values": {"sites": {"Cs": {"Vzz_1e21_V_per_m2": 6.5, "asymmetry": 0.87, "isotope": "133Cs", "quadrupole_coupling_size_MHz": 0.539, "highest_NQR_line_MHz": 0.106}, "Mg": {"Vzz_1e21_V_per_m2": -0.26, "asymmetry": 0.61, "isotope": "25Mg", "quadrupole_coupling_size_MHz": 1.26, "highest_NQR_line_MHz": 0.355}, "Fe1": {"Vzz_1e21_V_per_m2": -2.79, "asymmetry": 0.79}, "Fe2": {"Vzz_1e21_V_per_m2": 17.2, "asymmetry": 0.27}, "Cl1": {"Vzz_1e21_V_per_m2": 10.8, "asymmetry": 0.35, "Vzz_axis": "towards a neighbouring Fe", "isotope": "35Cl", "quadrupole_coupling_size_MHz": 21.4, "highest_NQR_line_MHz": 10.9}, "Cl2": {"Vzz_1e21_V_per_m2": 8.72, "asymmetry": 0.85, "Vzz_axis": "at 18° to its shortest bond (to Fe)", "isotope": "35Cl", "quadrupole_coupling_size_MHz": 17.2, "highest_NQR_line_MHz": 9.59}, "Cl3": {"Vzz_1e21_V_per_m2": 10.7, "asymmetry": 0.33, "Vzz_axis": "towards a neighbouring Fe", "isotope": "35Cl", "quadrupole_coupling_size_MHz": 21.1, "highest_NQR_line_MHz": 10.7}, "Cl4": {"Vzz_1e21_V_per_m2": 9.89, "asymmetry": 0.18, "Vzz_axis": "towards a neighbouring Fe", "isotope": "35Cl", "quadrupole_coupling_size_MHz": 19.5, "highest_NQR_line_MHz": 9.82}, "Cl5": {"Vzz_1e21_V_per_m2": -6.87, "asymmetry": 0.97, "isotope": "35Cl", "quadrupole_coupling_size_MHz": 13.6, "highest_NQR_line_MHz": 7.78}, "Cl6": {"Vzz_1e21_V_per_m2": 8.68, "asymmetry": 0.42, "Vzz_axis": "towards a neighbouring Fe", "isotope": "35Cl", "quadrupole_coupling_size_MHz": 17.1, "highest_NQR_line_MHz": 8.82}, "Cl7": {"Vzz_1e21_V_per_m2": 10.8, "asymmetry": 0.49, "Vzz_axis": "towards a neighbouring Fe", "isotope": "35Cl", "quadrupole_coupling_size_MHz": 21.4, "highest_NQR_line_MHz": 11.1}, "Cl8": {"Vzz_1e21_V_per_m2": 8.85, "asymmetry": 0.52, "Vzz_axis": "at 19° to its shortest bond (to Fe)", "isotope": "35Cl", "quadrupole_coupling_size_MHz": 17.5, "highest_NQR_line_MHz": 9.12}}}, "structure": {"cell": {"a": 6.329, "b": 9.29, "c": 11.795, "alpha": 96.4, "beta": 97.36, "gamma": 104.02}, "sites": [["Cs", "2i", 0.1244, 0.4365, 0.1807], ["Mg", "2i", 0.2456, 0.9959, 0.2364], ["Fe", "2i", 0.1364, 0.8057, 0.5516], ["Fe", "2i", 0.3702, 0.1986, 0.9428], ["Cl", "2i", 0.0717, 0.7938, 0.3595], ["Cl", "2i", 0.1021, 0.9806, 0.8626], ["Cl", "2i", 0.1967, 0.1986, 0.3985], ["Cl", "2i", 0.2335, 0.608, 0.5958], ["Cl", "2i", 0.2699, 0.7884, 0.099], ["Cl", "2i", 0.3012, 0.4074, 0.8829], ["Cl", "2i", 0.3947, 0.0126, 0.6323], ["Cl", "2i", 0.4528, 0.193, 0.143]], "relaxed_in": "r²SCAN+U+rVV10 (U = 2.5 eV on Fe)", "starting_structure": "a calculated one from the Alexandria database"}, "ground_state": {"method": "r²SCAN+U+rVV10", "program": "dft", "energy_above_hull_meV_per_atom": 79, "magnetic_order": "antiferromagnetic", "kind_of_order_is_decided_in_this_method": false}, "notes_on_the_results": {"notes": ["By Löwdin's projections, Cl1's p orbital along the axis of Vzz holds 1.75 electrons, and the two across it 1.91 each on average; Cl3's p orbital along the axis of Vzz holds 1.76 electrons, and the two across it 1.90 each on average; Cl7's p orbital along the axis of Vzz holds 1.76 electrons, and the two across it 1.91 each on average. These counts move charge from anions to cations, so they compare only between sites with like neighbours, and to about 0.03 electron. In our tests an imbalance of under 0.2 electron followed the gradient poorly.", "Where the asymmetry is near 1, Vzz's sign and axis say little.", "The remaining notes are on the crystal's structure and ground state.", "The crystal's relaxation began in space group C2/m with 12 atoms in the primitive cell, and didn't keep that symmetry.", "The magnetic order is undecided, since the lowest states are too close to rank with confidence.", "The electrons with a U may settle in several states, and this is the lowest that a search found in this cell."]}, "run_times": {"this_property": ["r²SCAN+U+rVV10 single point with electric field gradients (48 atoms, 72 k-points, spin-polarised): 28 min on 16 vCPUs (Intel Xeon).", "r²SCAN+U+rVV10 single point (48 atoms, 72 k-points, spin-polarised): 14 min on 32 vCPUs (Intel Xeon).", "Together these used 15 vCPU-hours."]}}